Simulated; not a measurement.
{"formula": "Rb2AgAu3I8", "space_group": "C2/c", "property": "refractive index and optical absorption", "method": {"name": "r²SCAN+rVV10 by independent particles, moved to HSE06's gap, without excitons, local fields, phonons or spin–orbit coupling", "program": "dft", "known_error": "In our tests on 54 crystals with direct gaps over 1.2 eV, it missed the refractive index measured below the gap by 3% on average, while Abbe numbers were about a quarter too high, and absorption near the edge was often only half the measured."}, "notes": ["If p, d or f levels of Au and I form a band edge, spin–orbit coupling mixes them, which can shrink the spread between polarisations.", "The onsets share the error of HSE06's gap. In our one test on a compound with trivalent Cu, Ag or Au, the mixed-valent AgO, HSE06's gap was a few tenths of an eV narrower than the measured one, though it often overstates other metals' gaps between d levels.", "Coordinates of k are in the reciprocal axes of the conventional cell.", "The remaining notes are on the crystal's structure and ground state.", "r²SCAN+rVV10 puts Cu's and Ag's filled d levels too high, so such a compound's gap is typically 1 to 2 eV too narrow, and can close."], "values": {"refractive_index_at_long_wavelengths": 2.7, "electronic_permittivity": 7.29, "refractive_index_at_589_nm": 2.07, "refractive_index_at_589_nm_by_polarisation": {"at 27° from a": 1.86, "along b": 2.3, "at 15° from c": 2.15}, "birefringence_at_long_wavelengths": 0.482, "birefringence_at_589_nm": 0.442, "abbe_number": null, "onset_of_direct_absorption_at_1_per_μm_eV": 1.15, "onset_above_band_gap_eV": 0.0, "onset_of_direct_absorption_at_10_per_μm_eV": 1.29, "direct_absorption_at_589_nm_per_μm": 30, "efficiency_of_an_ideal_solar_cell_0.5_μm_thick_by_direct_absorption_percent": 33.3}, "structure": {"cell": {"a": 13.235, "b": 7.531, "c": 20.79, "beta": 102.23}, "sites": [["Rb", "8f", 0.2063, 0.4729, 0.0932], ["Ag", "4e", 0, 0.9726, 0.25], ["Au", "4a", 0, 0, 0], ["Au", "8f", 0.0959, 0.4984, 0.3015], ["I", "8f", 0.0292, 0.2257, 0.3563], ["I", "8f", 0.049, 0.2805, 0.9342], ["I", "8f", 0.1774, 0.2399, 0.7486], ["I", "8f", 0.196, 0.0322, 0.5654]], "relaxed_in": "r²SCAN+rVV10", "starting_structure": "a measured one from the Crystallography Open Database"}, "ground_state": {"method": "r²SCAN+rVV10", "program": "dft", "energy_above_hull_meV_per_atom": 0, "magnetic_order": "none"}, "notes_on_the_results": {"notes": ["Every transition is moved up by 0.38 eV, which makes the least direct gap 1.15 eV, as in HSE06. That is also its band gap.", "The transition across r²SCAN+rVV10's least direct gap, at the zone-boundary point k = (1, 0, 0), is allowed: its Kane energy 2|p|²/m is 1.16 eV, as a mean over polarisations.", "Some polarisation reaches 1 per μm at 1.15 eV, and at 1.35 eV all of them do, a spread of 0.19 eV. The first polarisation lies at 39° from c and the last at 30° from a, 86° apart.", "Up to 8 eV, the mean ε₂, smoothed by 0.1 eV, has peaks of 7.4 at 1.9 eV and 4.9 at 4.9 eV.", "Light of 589 nm lies above the direct gap, so the index there is the real part of a complex one, which we haven't tested and which can change fast with the wavelength. The mean index doesn't rise from 656 nm to 486, where it is 2.98 and 1.88, so it has no Abbe number.", "Sunlight (AM1.5G) offers 42.2 mA/cm² above the band gap of 1.15 eV, of which a film 500 nm thick on a mirror, with no reflection at its front, absorbs 42.1. With only the radiative loss of a perfect absorber with that gap, a film's efficiency would be 33.3%.", "In hindsight, the test on AgO probably shows no error of HSE06's."]}, "run_times": {"this_property": ["HSE06 single point with band energies (28 atoms, 9 k-points, bands at 6 k-points): 62 s on 32 vCPUs (AMD EPYC).", "HSE06 single point (28 atoms, 9 k-points): 25 s on 32 vCPUs (AMD EPYC).", "r²SCAN+rVV10 single point with independent-particle optics (28 atoms, 36 k-points, 18-point k-mesh for the optics, 401 bands, k·p interpolation between the k-points): 63 s on 16 vCPUs (AMD EPYC).", "r²SCAN+rVV10 single point with independent-particle optics (28 atoms, 36 k-points, 1 k-point for the optics, 47 empty bands): 42 s on 16 vCPUs (AMD EPYC).", "Together these used 74 vCPU-minutes."]}}